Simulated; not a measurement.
{"formula": "Cs2KCuF6", "space_group": "Fm-3m", "property": "band gap and magnetic moments under pressure", "method": {"name": "r²SCAN, from cells of slightly less and more volume with the shape and atoms relaxed, at 0 K", "program": "dft", "known_error": "In our tests of r²SCAN on nine mostly stiff crystals without moments, the gap's dE/d ln V was on average 1.0 eV from the measured one and its dE/dP 7 meV per GPa, though a soft crystal's error per GPa can be many times that, and those tests say nothing of a magnet's slopes."}, "notes": ["The remaining notes are on the crystal's structure and ground state.", "r²SCAN can choose the wrong magnetic order, or give one to a crystal that really has none."], "caution": "Some of these results are doubtful; see the notes after them.", "values": {"gap_slope_with_pressure_meV_per_GPa": 13.3, "gap_slope_with_log_volume_eV": -0.55, "least_direct_gap_slope_with_log_volume_eV": -0.55, "log_moment_slope_with_log_volume": 0.03, "hydrostatic_bulk_modulus_GPa": 41.0}, "structure": {"cell": {"a": 8.947}, "sites": [["Cs", "8c", 0.25, 0.25, 0.25], ["K", "4a", 0, 0, 0], ["Cu", "4b", 0.5, 0.5, 0.5], ["F", "24e", 0.2874, 0, 0]], "relaxed_in": "r²SCAN", "starting_structure": "a calculated one from the Materials Project"}, "ground_state": {"method": "r²SCAN", "program": "dft", "energy_above_hull_meV_per_atom": 0, "band_gap_eV": 2.31, "magnetic_order": "antiferromagnetic"}, "notes_on_the_results": {"notes": ["With 2% less and more volume (steps of 0.02 in ln V), and the shape and atoms relaxed, in the same magnetic order, the pressure changes by +0.86 and −0.78 GPa, which is a bulk modulus of 41.0 GPa.", "The r²SCAN gap changes by +11 meV when squeezed and by −11 meV when stretched, so dE/d ln V is −0.55 eV and dE/dP is 13.3 meV per GPa.", "The gap stays direct, so the least direct gap has nearly the same slope.", "The integral of the spin density's size, which is 0.22 μB per atom, changes by −0.06% when squeezed and by +0.06% when stretched, so d ln m/d ln V is 0.03.", "A slope of under 1 eV in the volume is within the method's error, so even its sign is unsure.", "The remaining notes are on the crystal's structure and ground state.", "Without a U, the gap in r²SCAN of a compound with moments on an open d shell can be several times too narrow."]}, "run_times": {"this_property": ["r²SCAN relaxation in a fixed cell, 5 runs (20 atoms, 108 k-points, spin-polarised): from 10 s (1 step) to 20 s (3 steps) on 16 vCPUs (AMD EPYC), summing to 67 s.", "r²SCAN single point with band energies, 3 runs (20 atoms, 108 k-points, bands at 21 k-points, spin-polarised): 12 to 14 s each on 16 vCPUs (AMD EPYC), summing to 38 s.", "Together these used 28 vCPU-minutes."]}}